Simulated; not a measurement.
{"formula": "Li3Au", "space_group": "Fm-3m", "property": "surface energy and work function", "of": {"face": "(1 1 1)", "terminations": ["Li, with Li at 0.90 Å and Au at 1.81 Å beneath it as cut", "Li, with Au at 0.90 Å beneath it as cut"]}, "method": {"name": "r²SCAN on a slab", "program": "dft", "known_error": "In our r²SCAN tests, work functions were 0.2 eV too low on average and up to 0.7 (37 faces of 16 crystals), and five elements' mean surface energies within 21% of measurement; compounds' are untested."}, "notes": ["The surface stress is rough: in our test on one face of a metal, it went from 0.8 to 1.9 N/m with the mesh and the thickness.", "The cut breaks 41.3 Li–Li (2.71 to 3.13 Å) and 29.5 Li–Au (2.71 to 3.13 Å) bonds per nm², for the two new faces together.", "The slab's two sides differ, so its energy and stress are their means, and any pair of numbers is in the order of the terminations.", "The slab is bare and stoichiometric. A learned potential (PET-OMat) chose its cut and starting positions, from which r²SCAN relaxed it, with its middle held. A reconstruction may have been missed, and no other thickness was tried.", "The values leave out spin–orbit coupling."], "structure": {"cell": {"a": 6.257}, "sites": [["Li", "4a", 0, 0, 0], ["Li", "8c", 0.25, 0.25, 0.25], ["Au", "4b", 0.5, 0.5, 0.5]], "relaxed_in": "r²SCAN", "starting_structure": "a measured one from the Crystallography Open Database", "slab": {"atoms": 16, "thickness_A": 14.4, "surface_cell": {"a": 4.42, "b": 4.42, "gamma": 120.0}}}, "values": {"mean_surface_energy_J_per_m2": 0.64, "work_function_eV": [2.74, 2.55], "mean_tensile_surface_stress_averaged_over_directions_N_per_m": 0.6, "outer_atoms_move_out_from_slab_middle_A": [{"Li": 0.0}, {"Li": 0.08}]}, "ground_state": {"method": "r²SCAN", "program": "dft", "energy_above_hull_meV_per_atom": 0, "magnetic_order": "none"}, "notes_on_the_results": {"notes": ["Another cut of this face gives 0.64 J/m²."]}, "run_times": {"this_property": ["The learned potential PET-OMat, first guess at the structure, which DFT may not use (4 atoms): 11 s on 4 vCPUs (AMD EPYC).", "The learned potential PET-OMat, screening and relaxations of candidate slabs, 3 runs (at most 112 atoms): from 34 s (1 face) to 2.2 min (8 faces) on 16 vCPUs, summing to 3.5 min.", "r²SCAN relaxation in a fixed cell, 5 runs (cell with vacuum): from 11 s (16 atoms, 81 k-points, 4 steps) to 30 s (40 atoms, 45 k-points, 4 steps) on 16 vCPUs (AMD EPYC), summing to 1.8 min.", "r²SCAN single point, 6 runs: from 14 s (20 atoms, 169 k-points, cell with vacuum) to 39 s (40 atoms, 91 k-points, cell with vacuum) on 16 vCPUs, summing to 2.6 min.", "r²SCAN single point, 4 runs: from 25 s (4 atoms, 3,042 k-points) to 45 s (4 atoms, 3,510 k-points) on 4 vCPUs (AMD EPYC), summing to 2.1 min.", "Together these used 2.3 vCPU-hours.", "These runs were for 5 cuts of its faces together."]}}